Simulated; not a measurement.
{"material": "amorphous SiO₂/largely crystalline HfO₂ with an oxide layer of Gd, at 10.9×10¹⁴ cations/cm²", "family": "thinner and thicker dipole layers between amorphous silica and largely crystalline hafnia", "design": {"dopant": "Gd", "codopant": null, "share": 50, "cations": 12}, "added_cations_1e14_per_cm2": {"Gd": 10.88}, "method": "Learned potentials made this structure. NEP89 quenched the two films, and PET-MAD relaxed them, and then, with every mass set to 25 u, melted the middle of the stack at 5000 K, held it at 3200 K for 4.5 ps, cooled it to 1400 K in 9 ps and then to 100 K, and relaxed it. r²SCAN in VASP at 420 eV (PAW, Γ point, dipole correction) then relaxed it for up to 12 steps, towards 0.12 eV/Å. Atoms tagged 0 stayed where the potentials put them, and those tagged 2 moved as one body. A threshold shift is the vacuum step of a blank, which is the same stack with a layer of HfO₂, less this stack's. The learned potential is poor for open 4f shells, so it melted Y in place of Gd, and only the DFT relaxation tells the two apart. There Gd is trivalent, with its 4f electrons held in the core, so their levels are left out of the gap. Our DFT code has no PAW file of Eu, Gd or Yb with 4f in the core, so VASP calculated these cells. The undoped ones are our DFT code's. The blank's layer has as many cations as this one. What HSE06 adds to the blank is taken from a blank with eight. No cell was tested for whether bonds still join the silica to the hafnia.", "check_against_measurements": "At this dose the method failed its check. With La, Al and Y, mean shifts from the blank were 0.37 V off, where predicting no shift gives 0.29, though the three came out in the measured order. From the stack with no layer, which wasn't the check's zero, they were 0.20 V off. The measured values were interpolated or scaled from other doses, and the other elements and quantities are unchecked at this one. Measured with Gd alone, in other stacks: about −0.35 V from a cap of unknown dose, though +0.11 V without the gate's silicon overlayer (Caraveo-Frescas et al., Applied Physics Letters, 2012).", "limits": "There is no silicon channel, gate metal or fixed charge, and the layer was put at the interface by hand. The potentials have no explicit long-range electrostatics. PET-MAD's energies favour large dipoles more than r²SCAN's do, so it probably exaggerates differences between layers. The slab's free faces can set its gap. The melt's height is fixed by an assumed volume for each oxide, which the added thickness mostly repeats.", "note": "This is one small glass. Its step scatters from glass to glass by 0.6 to 1.2 V, depending on the layer, so only the mean of many is a prediction. A state's shares are of its weight inside VASP's PAW spheres, and another division would give other shares.", "zero_of_the_shifts": "The blank only adds HfO₂ to HfO₂, which should shift nothing, yet its vacuum step lies 0.41 ± 0.05 V from that of the stack with no layer, for an unknown cause. So the zero of these shifts is unsure by about that much, and those from the blank were mostly more negative than the measured ones.", "threshold_shift_of_all_cells_V": {"mean": -0.701, "standard_error": 0.078, "cells": 128, "mean_from_the_stack_with_no_layer": -0.291}, "r2SCAN": {"vacuum_step_hafnia_less_silica_eV": 0.004, "slab_gap_eV": 3.853, "highest_filled_state_shares": {"O": 0.95, "Si": 0.0, "Hf": 0.05, "Gd": 0.0}, "lowest_empty_state_shares": {"O": 0.33, "Si": 0.11, "Hf": 0.0, "Gd": 0.56}, "threshold_shift_V": -1.033, "largest_force_left_eV_per_angstrom": 0.185, "dopants": {"Gd": {"effective_coordination_number": 4.95, "oxygen_bond_angstrom": 2.275, "share_of_its_oxygens_on_Si": 0.59, "share_of_its_oxygens_on_Hf": 0.3}}, "Si_O_Si_bridges": 38, "oxygens_on_one_Si": 20, "O_O_bonds": 0}, "structure_from_the_learned_potentials": {"cell_angstrom": [10.5, 10.5, 31.0], "elements": "O Si O Si O O Si Si O Si O Si O O O O Si O O O O Si Si O O O Si O O O O O Si O O O O Si O O O O Si O O Si Si Si O O O Si O O Si O O O O O O Si Si O O O O O Si Si Si Si O Hf O O Hf O O O Hf Hf O O O Hf O Hf O Hf O O Hf O O O O Hf O O O O O Hf Hf O O Hf Hf O O Hf Hf O Hf O O Hf O O O O O O O O Hf O Hf O Hf O O O O O O Hf O O O Hf Hf Hf O O O O Gd O Gd O O O O O Gd O Gd Gd Gd Gd Gd O O Gd O O Gd O Gd O O Gd", "tags": "001110000111110001010111100110010101011101101011111100110110000000000011112222222112121111212222121111112121222222222121111222211122121211112111111111111111111111111111111111", "positions_angstrom": [[10.264, 2.8, 5.625], [2.263, 7.018, 7.169], [7.885, 4.204, 11.792], [9.978, 9.182, 11.863], [5.304, 4.646, 12.366], [3.798, 2.827, 8.414], [10.419, 5.594, 7.664], [8.931, 3.667, 6.133], [3.517, 6.931, 6.166], [6.201, 6.289, 15.736], [4.699, 8.696, 10.312], [3.521, 2.152, 9.905], [7.346, 6.435, 12.377], [4.57, 0.989, 10.267], [2.628, 7.058, 8.749], [5.298, 7.05, 7.99], [6.586, 6.3, 8.582], [0.465, 8.288, 12.738], [7.691, 7.498, 8.647], [9.271, 6.162, 10.695], [1.378, 5.684, 6.986], [9.643, 2.616, 17.934], [4.306, 1.295, 14.816], [9.118, 2.348, 10.034], [0.243, 0.05, 11.283], [4.754, 1.205, 6.473], [3.985, 2.627, 6.81], [6.678, 10.334, 11.052], [10.242, 10.419, 14.982], [5.816, 10.239, 8.443], [1.142, 0.468, 6.255], [4.547, 2.438, 13.62], [9.658, 3.0, 8.695], [5.427, 1.313, 15.989], [2.437, 2.69, 6.261], [2.921, 4.462, 13.466], [10.167, 6.987, 8.441], [6.558, 5.206, 11.586], [3.583, 3.219, 11.129], [5.315, 4.897, 15.779], [7.506, 3.908, 5.347], [2.297, 9.155, 10.624], [5.481, 10.163, 10.024], [3.308, 9.922, 7.565], [9.962, 5.532, 13.241], [5.055, 7.336, 6.403], [1.419, 10.436, 10.133], [9.078, 7.338, 9.574], [6.273, 5.652, 10.056], [8.391, 1.555, 13.738], [9.329, 8.657, 10.457], [4.039, 3.648, 12.64], [1.452, 8.335, 6.661], [1.031, 9.946, 8.661], [3.203, 7.867, 10.123], [2.104, 1.386, 10.074], [5.306, 8.948, 6.179], [3.238, 6.82, 11.335], [2.306, 8.039, 19.75], [5.923, 6.235, 5.537], [10.247, 4.506, 8.847], [1.723, 9.815, 7.24], [6.281, 4.722, 6.108], [6.855, 5.044, 7.598], [4.933, 3.802, 6.18], [8.547, 2.899, 7.516], [9.44, 5.187, 6.443], [0.447, 2.175, 8.11], [0.943, 2.064, 6.54], [4.836, 10.209, 7.137], [8.761, 0.09, 14.303], [8.802, 5.598, 12.148], [3.965, 5.318, 21.914], [0.545, 9.291, 20.272], [0.58, 6.415, 25.589], [0.575, 8.857, 25.651], [9.33, 2.469, 25.228], [2.326, 6.464, 23.631], [4.076, 6.414, 25.588], [2.327, 1.217, 23.647], [2.326, 7.71, 25.22], [4.02, 4.023, 19.994], [9.33, 5.378, 20.027], [9.326, 9.189, 23.838], [5.743, 5.323, 20.107], [5.829, 2.469, 25.228], [4.061, 0.102, 21.923], [5.849, 1.501, 21.473], [9.308, 0.084, 19.997], [2.357, 6.698, 21.448], [5.824, 6.468, 23.63], [2.236, 5.365, 19.854], [0.579, 5.052, 24.113], [2.327, 3.935, 23.831], [7.578, 8.857, 25.653], [0.578, 3.614, 25.647], [7.62, 0.091, 21.998], [9.327, 7.713, 25.221], [2.21, 2.845, 19.914], [4.171, 9.754, 18.133], [7.558, 7.85, 21.78], [4.017, 3.754, 17.925], [7.651, 2.595, 21.561], [9.298, 6.734, 21.548], [4.077, 10.304, 24.129], [0.579, 0.082, 21.954], [9.33, 6.465, 23.634], [0.608, 4.1, 20.347], [7.578, 10.305, 24.131], [5.829, 3.94, 23.834], [7.579, 1.172, 25.606], [2.328, 2.467, 25.229], [0.577, 10.304, 24.13], [9.331, 3.935, 23.829], [7.581, 5.051, 24.11], [0.581, 1.17, 25.605], [4.075, 8.855, 25.649], [9.335, 1.422, 21.511], [4.079, 1.169, 25.604], [2.301, 0.123, 19.981], [0.508, 2.621, 21.744], [9.246, 8.023, 19.907], [4.116, 2.615, 21.534], [5.828, 9.193, 23.841], [7.581, 3.614, 25.644], [5.828, 1.221, 23.647], [5.827, 7.711, 25.22], [4.021, 7.874, 21.676], [7.544, 9.312, 20.305], [5.85, 8.089, 19.954], [4.077, 5.051, 24.112], [2.326, 9.19, 23.838], [7.575, 5.33, 21.961], [9.328, 1.216, 23.648], [0.586, 7.816, 21.697], [7.576, 6.417, 25.584], [7.615, 9.207, 18.15], [2.338, 1.482, 21.502], [0.607, 5.3, 21.969], [5.886, 0.107, 20.077], [4.077, 3.612, 25.645], [7.5, 4.173, 20.218], [4.151, 9.343, 20.158], [5.751, 6.736, 21.531], [5.899, 2.821, 19.682], [10.01, 7.04, 17.071], [7.48, 4.601, 18.241], [8.261, 1.909, 17.418], [9.31, 10.3, 17.222], [5.713, 7.398, 14.626], [9.938, 5.406, 15.674], [2.187, 9.192, 16.26], [6.071, 7.184, 17.113], [2.864, 1.66, 15.543], [4.175, 10.336, 14.057], [8.78, 9.791, 12.788], [1.795, 6.392, 12.994], [10.168, 3.973, 17.253], [5.915, 9.384, 16.775], [8.13, 1.398, 11.625], [8.099, 6.772, 18.08], [2.277, 0.422, 17.668], [3.206, 4.204, 15.872], [1.713, 5.784, 15.751], [0.291, 1.48, 17.688], [1.583, 7.525, 17.505], [0.591, 9.382, 18.233], [7.77, 9.951, 15.421], [1.834, 9.747, 14.323], [9.494, 2.858, 19.606], [6.168, 3.104, 17.385], [2.934, 7.954, 13.782], [7.797, 5.912, 15.728], [4.816, 8.386, 13.034]]}, "structure_after_r2SCAN": {"cell_angstrom": [10.5, 10.5, 31.0], "elements": "O Si O Si O O Si Si O Si O Si O O O O Si O O O O Si Si O O O Si O O O O O Si O O O O Si O O O O Si O O Si Si Si O O O Si O O Si O O O O O O Si Si O O O O O Si Si Si Si O Hf O O Hf O O O Hf Hf O O O Hf O Hf O Hf O O Hf O O O O Hf O O O O O Hf Hf O O Hf Hf O O Hf Hf O Hf O O Hf O O O O O O O O Hf O Hf O Hf O O O O O O Hf O O O Hf Hf Hf O O O O Gd O Gd O O O O O Gd O Gd Gd Gd Gd Gd O O Gd O O Gd O Gd O O Gd", "tags": "001110000111110001010111100110010101011101101011111100110110000000000011112222222112121111212222121111112121222222222121111222211122121211112111111111111111111111111111111111", "positions_angstrom": [[10.264, 2.8, 5.625], [2.263, 7.018, 7.169], [7.736, 4.258, 11.686], [9.832, 9.315, 11.777], [5.174, 4.82, 12.33], [3.798, 2.827, 8.414], [10.419, 5.594, 7.664], [8.931, 3.667, 6.133], [3.517, 6.931, 6.166], [5.944, 6.386, 15.468], [4.65, 8.702, 10.194], [3.523, 2.168, 9.883], [7.3, 6.51, 12.308], [4.621, 1.049, 10.254], [2.628, 7.058, 8.749], [5.298, 7.05, 7.99], [6.586, 6.3, 8.582], [0.17, 8.335, 12.703], [7.691, 7.498, 8.647], [9.234, 6.218, 10.652], [1.378, 5.684, 6.986], [9.419, 2.816, 17.676], [4.114, 1.424, 14.545], [9.1, 2.355, 10.029], [0.313, 0.07, 11.301], [4.754, 1.205, 6.473], [3.985, 2.627, 6.81], [6.57, 10.247, 11.098], [10.014, 10.69, 14.781], [5.816, 10.239, 8.443], [1.142, 0.468, 6.255], [4.511, 2.551, 13.396], [9.658, 3.0, 8.695], [5.163, 1.384, 15.766], [2.437, 2.69, 6.261], [2.738, 4.5, 13.279], [10.167, 6.987, 8.441], [6.445, 5.32, 11.564], [3.57, 3.327, 10.992], [5.045, 5.003, 15.462], [7.506, 3.908, 5.347], [2.3, 9.143, 10.619], [5.44, 10.154, 10.005], [3.308, 9.922, 7.565], [9.852, 5.465, 13.134], [5.055, 7.336, 6.403], [1.432, 10.427, 10.133], [9.073, 7.395, 9.544], [6.18, 5.693, 10.023], [8.114, 1.781, 13.588], [9.296, 8.763, 10.34], [3.935, 3.784, 12.508], [1.452, 8.335, 6.661], [1.031, 9.946, 8.661], [3.189, 7.849, 10.104], [2.14, 1.362, 10.057], [5.306, 8.948, 6.179], [3.256, 6.865, 11.351], [2.017, 8.288, 19.433], [5.923, 6.235, 5.537], [10.247, 4.506, 8.847], [1.723, 9.815, 7.24], [6.281, 4.722, 6.108], [6.855, 5.044, 7.598], [4.933, 3.802, 6.18], [8.547, 2.899, 7.516], [9.44, 5.187, 6.443], [0.447, 2.175, 8.11], [0.943, 2.064, 6.54], [4.836, 10.209, 7.137], [8.539, 0.307, 14.103], [8.705, 5.623, 12.059], [3.665, 5.54, 21.473], [0.26, 9.526, 19.919], [0.28, 6.666, 25.149], [0.274, 9.107, 25.21], [9.029, 2.719, 24.788], [2.025, 6.715, 23.19], [3.775, 6.664, 25.147], [2.026, 1.467, 23.206], [2.025, 7.961, 24.779], [3.746, 4.246, 19.641], [9.02, 5.626, 19.631], [9.026, 9.44, 23.397], [5.476, 5.544, 19.687], [5.528, 2.719, 24.788], [3.779, 0.343, 21.527], [5.56, 1.721, 21.067], [9.0, 0.314, 19.57], [2.058, 6.923, 21.043], [5.523, 6.719, 23.189], [1.944, 5.626, 19.405], [0.278, 5.302, 23.672], [2.026, 4.185, 23.391], [7.277, 9.107, 25.212], [0.277, 3.864, 25.207], [7.318, 0.328, 21.574], [9.026, 7.963, 24.78], [1.935, 3.108, 19.538], [3.854, 9.835, 17.806], [7.269, 8.069, 21.365], [3.752, 3.88, 17.613], [7.35, 2.822, 21.208], [9.018, 6.975, 21.145], [3.776, 10.554, 23.688], [0.266, 0.337, 21.534], [9.029, 6.715, 23.193], [0.322, 4.35, 19.886], [7.278, 10.555, 23.69], [5.528, 4.19, 23.393], [7.278, 1.422, 25.165], [2.027, 2.717, 24.788], [0.276, 10.554, 23.689], [9.03, 4.185, 23.389], [7.28, 5.301, 23.67], [0.28, 1.42, 25.165], [3.774, 9.106, 25.208], [9.04, 1.668, 21.091], [3.778, 1.42, 25.164], [2.029, 0.364, 19.621], [0.212, 2.866, 21.3], [8.982, 8.282, 19.544], [3.829, 2.835, 21.129], [5.528, 9.444, 23.401], [7.28, 3.864, 25.203], [5.527, 1.471, 23.206], [5.526, 7.962, 24.779], [3.73, 8.082, 21.301], [7.23, 9.54, 19.934], [5.544, 8.321, 19.595], [3.776, 5.301, 23.672], [2.025, 9.44, 23.397], [7.281, 5.571, 21.548], [9.027, 1.466, 23.207], [0.296, 8.053, 21.318], [7.275, 6.667, 25.143], [7.29, 9.365, 17.817], [2.034, 1.747, 21.097], [0.326, 5.536, 21.518], [5.582, 0.333, 19.666], [3.776, 3.862, 25.204], [7.216, 4.374, 19.861], [3.85, 9.552, 19.827], [5.465, 6.954, 21.112], [5.635, 3.04, 19.333], [9.772, 7.232, 16.755], [7.284, 4.75, 17.88], [8.073, 2.172, 17.03], [9.037, 10.486, 16.982], [5.474, 7.539, 14.403], [9.663, 5.488, 15.5], [1.945, 9.422, 15.93], [5.791, 7.241, 16.859], [2.642, 1.857, 15.171], [3.973, 10.502, 13.758], [8.648, 10.071, 12.579], [1.601, 6.478, 13.033], [10.131, 4.213, 17.234], [5.596, 9.467, 16.438], [7.737, 1.652, 11.521], [7.854, 6.969, 17.82], [2.049, 0.659, 17.328], [2.904, 4.301, 15.632], [1.455, 5.956, 15.35], [0.052, 1.685, 17.442], [1.377, 7.746, 17.205], [0.368, 9.595, 17.893], [7.521, 10.098, 15.134], [1.598, 9.994, 13.99], [9.144, 3.053, 19.316], [5.938, 3.272, 17.032], [2.718, 8.152, 13.63], [7.533, 6.021, 15.402], [4.597, 8.531, 12.788]]}, "run_times": ["melt and quench of 2 cells with the learned potential PET-MAD, 64 runs (174 atoms): 2,160 to 6,438 s each on 4 vCPUs (AMD EPYC, Intel Xeon).", "r²SCAN relaxation in VASP, 128 runs (174 atoms): 1,332 to 7,507 s each on 16 vCPUs (AMD EPYC, Intel Xeon).", "HSE06 single point in VASP, 4 runs (174 atoms): 1,498 to 1,744 s each on 16 vCPUs (AMD EPYC)."]}